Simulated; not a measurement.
{"formula": "La2CoPdN", "space_group": "P4/mmm", "property": "plasma frequency and Fermi velocity", "method": {"name": "r²SCAN", "program": "The DFT code and BoltzTraP2 26.3.1", "known_error": "In our tests on 28 metals, its plasma frequencies missed the measured ones by 13% in the median and were mostly too high, most of all in the magnets Fe and FeSn, at 1.7 and 2.6 times the measured."}, "notes": ["BoltzTraP2 interpolated the bands from 195 irreducible k-points. The sums over the Fermi surface are at 300 K, without spin–orbit coupling, averaged over magnetic domains. The plasma frequency is Drude's, unscreened. All electrons are taken to have one mean free path λ, which isn't calculated. Correlations that make electrons heavier are left out.", "These are the figures of the magnetic order that is given, and can change much with that order.", "The remaining notes are on the crystal's structure and ground state.", "r²SCAN can give a metal moments that are too large, or that the real one lacks, and can choose the wrong order.", "r²SCAN puts the magnetic metals Cr, Fe and Co too low in energy beside many of their compounds, so this crystal's energy above the hull may be too high."], "values": {"plasma_frequency_eV": 3.1, "rms_fermi_velocity_1e5_m_per_s": 4.61, "resistivity_times_mean_free_path_1e-16_ohm_m2": 24.8, "lowest_plasma_frequency_eV": 2.89, "highest_plasma_frequency_eV": 3.48, "resistivity_times_mean_free_path_along_best_axis_1e-16_ohm_m2": 20.4, "resistivity_times_mean_free_path_along_worst_axis_1e-16_ohm_m2": 27.8}, "structure": {"cell": {"a": 5.211, "c": 3.652}, "sites": [["La", "2e", 0, 0.5, 0.5], ["Co", "1a", 0, 0, 0], ["Pd", "1c", 0.5, 0.5, 0], ["N", "1b", 0, 0, 0.5]], "relaxed_in": "r²SCAN", "starting_structure": "a calculated one from the Alexandria database"}, "ground_state": {"method": "r²SCAN", "program": "dft", "energy_above_hull_meV_per_atom": 106, "magnetic_order": "antiferromagnetic"}, "notes_on_the_results": {"notes": ["The plasma frequency is 2.89 eV in the ab plane and 3.48 along c, with a root mean square of 3.10. On their own k-mesh, these sums have 0.34 states per eV and atom at the Fermi level.", "The resistivity times λ is 27.8 × 10⁻¹⁶ Ω m² in the ab plane and 20.4 along c, with a harmonic mean of 24.8."]}, "run_times": {"this_property": ["r²SCAN single point with band energies, 3 runs (10 atoms, 512 k-points, spin-polarised): from 29 s (bands at 80 k-points) to 59 s (bands at 320 k-points) on 16 vCPUs (AMD EPYC), summing to 2.2 min.", "BoltzTraP2, band interpolation and Boltzmann transport, 2 runs (10 atoms): 4 s (14 bands, 195 irreducible k-points) and 5 s (12 bands, 80 irreducible k-points) on 4 vCPUs (AMD EPYC).", "Together these used 36 vCPU-minutes."]}}